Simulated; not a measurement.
{"formula": "(VO)2P2O7", "space_group": "Pbcn", "property": "refractive index and optical absorption", "method": {"name": "r²SCAN+U by independent particles, moved to HSE06's gap, without excitons, local fields, phonons or spin–orbit coupling", "program": "dft", "known_error": "We have no test on magnets, and in our tests on 54 other crystals with direct gaps over 1.2 eV, it missed the refractive index measured below the gap by 3% on average."}, "notes": ["In a magnet one shift for all transitions is crude, and those within an ion's own shell, which colour many such crystals, are missing.", "The onsets share the error of HSE06's gap. In our tests on seven magnetic oxides of Ti or V, HSE06's gap was 0.9 to 2.2 eV wider than the measured one.", "The remaining notes are on the crystal's structure and ground state.", "The measured crystal that matches it was made under high pressure, and may be only metastable at normal pressure.", "r²SCAN+U can choose the wrong magnetic order, or give one to a crystal that really has none.", "A U can give moments to a compound with one d electron that really has none, as it does the metal SrVO₃, and VO₂, whose ions really pair."], "caution": "Some of these results are doubtful; see the notes after them.", "values": {"refractive_index_at_long_wavelengths": 1.87, "electronic_permittivity": 3.49, "refractive_index_at_589_nm": 1.9, "refractive_index_at_589_nm_by_polarisation": {"along a": 1.83, "along b": 1.78, "along c": 2.08}, "birefringence_at_long_wavelengths": 0.275, "birefringence_at_589_nm": 0.3, "abbe_number": 32, "onset_of_direct_absorption_at_1_per_μm_eV": 3.75, "onset_above_band_gap_eV": 0.15, "onset_of_direct_absorption_at_10_per_μm_eV": 5.29, "direct_absorption_at_589_nm_per_μm": 0, "efficiency_of_an_ideal_solar_cell_0.5_μm_thick_by_direct_absorption_percent": 0.4}, "structure": {"cell": {"a": 8.396, "b": 9.525, "c": 7.448}, "sites": [["V", "8d", 0.1905, 0.0036, 0.0352], ["P", "8d", -0.0023, 0.2993, 0.543], ["O", "4c", 0, 0.6625, 0.25], ["O", "8d", 0.0001, 0.1368, 0.5282], ["O", "8d", 0.1554, 0.3524, 0.0358], ["O", "8d", 0.1446, 0.3641, 0.4626], ["O", "8d", 0.1808, 0.0316, 0.2489]], "relaxed_in": "r²SCAN+U (U = 1 eV on V)", "starting_structure": "a measured one from the Crystallography Open Database"}, "ground_state": {"method": "r²SCAN+U", "program": "dft", "energy_above_hull_meV_per_atom": 7, "magnetic_order": "antiferromagnetic"}, "notes_on_the_results": {"notes": ["Every transition is moved up by 1.59 eV, which makes the least direct gap 3.60 eV, as in HSE06. That is also its band gap.", "The transition across r²SCAN+U's least direct gap, at Γ, is forbidden or nearly so: its Kane energy 2|p|²/m is under 0.01 eV. The first transition at that point whose mean Kane energy is 1 eV or more lies 2.18 eV higher.", "Some polarisation reaches 1 per μm at 3.66 eV, but from 3.90 to 4.46 eV none does, and only at 4.99 eV do they all. By axis, it is first reached at 3.71 eV along a, 3.66 eV along b and 4.99 eV along c. In between, the strongest absorption falls back to 0.25 per μm, at 4.24 eV.", "Up to 11 eV, the mean ε₂, smoothed, has a peak of 4.1 at 7.0 eV.", "A weaker band lies below the main absorption, and the onset at 1 per μm may be either's."]}, "run_times": {"this_property": ["HSE06 single point with band energies (52 atoms, 3×3×3 k-mesh, bands at 9 k-points, spin-polarised): 5.2 min on 32 vCPUs (AMD EPYC).", "r²SCAN+U single point with independent-particle optics, 2 runs (52 atoms, 72 k-points, spin-polarised): 3.5 min (1 k-point for the optics, 110 empty bands) and 51 min (177 empty bands) on 16 vCPUs (AMD EPYC).", "Together these used 17 vCPU-hours."]}}